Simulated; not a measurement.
{"formula": "Nb2Ir2SnSi", "space_group": "Pm", "property": "Mössbauer parameters", "of": {"nucleus": "193Ir"}, "method": {"name": "r²SCAN", "program": "dft", "known_error": "These runs use's own PAW data, which differ from the ground state's."}, "notes": ["Spin–orbit coupling is left out, which can move the gradients at and beside Ir and Sn. In our tests it moved some heavy elements' by next to nothing, and Bi's in Bi₂Se₃ by over half.", "Where the asymmetry is near 1, the signs and Vzz's axis say little.", "The remaining notes are on the crystal's structure and ground state.", "In an intermetallic compound, boride, carbide or silicide of a transition metal, the gap in r²SCAN can be too wide as well as too narrow."], "structure": {"cell": {"a": 10.498, "b": 4.282, "c": 10.522, "beta": 109.45}, "sites": [["Nb", "1a", 0, 0, 0], ["Nb", "1a", 0.2432, 0, 0.7534], ["Nb", "1a", 0.4925, 0, 0.4867], ["Nb", "1a", 0.7508, 0, 0.2469], ["Nb", "1b", 0.1212, 0.5, 0.3643], ["Nb", "1b", 0.3693, 0.5, 0.1213], ["Nb", "1b", 0.6265, 0.5, 0.8762], ["Nb", "1b", 0.8677, 0.5, 0.621], ["Ir", "1a", 0.0012, 0, 0.2412], ["Ir", "1a", 0.2409, 0, 0.9995], ["Ir", "1a", 0.497, 0, 0.7476], ["Ir", "1a", 0.7358, 0, 0.4866], ["Ir", "1b", 0.1182, 0.5, 0.6341], ["Ir", "1b", 0.3682, 0.5, 0.3593], ["Ir", "1b", 0.6334, 0.5, 0.1306], ["Ir", "1b", 0.8802, 0.5, 0.8806], ["Sn", "1a", 0.498, 0, 0], ["Sn", "1a", 0.7474, 0, 0.7458], ["Sn", "1a", 0.9966, 0, 0.4961], ["Sn", "1b", 0.3682, 0.5, 0.6186], ["Si", "1a", 0.2462, 0, 0.2438], ["Si", "1b", 0.1199, 0.5, 0.8749], ["Si", "1b", 0.6211, 0.5, 0.3676], ["Si", "1b", 0.8748, 0.5, 0.1221]], "relaxed_in": "r²SCAN", "starting_structure": "a calculated one from the Open Quantum Materials Database"}, "values": {"sites": {"Ir1": {"isomer_shift_mm_per_s": 1.4, "quadrupole_splitting_mm_per_s": 0.82, "Vzz_1e21_V_per_m2": 5.1, "asymmetry": 0.54, "Vzz_axis": "along c (along its bonds to Nb and Sn)"}, "Ir2": {"isomer_shift_mm_per_s": 1.4, "quadrupole_splitting_mm_per_s": 0.89, "Vzz_1e21_V_per_m2": 5.58, "asymmetry": 0.42, "Vzz_axis": "along its bonds to Nb and Sn"}, "Ir3": {"isomer_shift_mm_per_s": 1.07, "quadrupole_splitting_mm_per_s": 0.37, "Vzz_1e21_V_per_m2": 2.36, "asymmetry": 0.4, "Vzz_axis": "along its bonds to Nb and Sn"}, "Ir4": {"isomer_shift_mm_per_s": 1.32, "quadrupole_splitting_mm_per_s": -1.06, "Vzz_1e21_V_per_m2": -6.58, "asymmetry": 0.54, "Vzz_axis": "along b"}, "Ir5": {"isomer_shift_mm_per_s": 1.22, "quadrupole_splitting_mm_per_s": -0.4, "Vzz_1e21_V_per_m2": -2.57, "asymmetry": 0.16, "Vzz_axis": "towards a neighbouring Si"}, "Ir6": {"isomer_shift_mm_per_s": 1.44, "quadrupole_splitting_mm_per_s": 0.9, "Vzz_1e21_V_per_m2": 5.62, "asymmetry": 0.46, "Vzz_axis": "along its bonds to Nb and Sn"}, "Ir7": {"isomer_shift_mm_per_s": 1.27, "quadrupole_splitting_mm_per_s": -1.03, "Vzz_1e21_V_per_m2": -6.04, "asymmetry": 0.82, "Vzz_axis": "along its bonds to Nb and Si"}, "Ir8": {"isomer_shift_mm_per_s": 1.27, "quadrupole_splitting_mm_per_s": -1.2, "Vzz_1e21_V_per_m2": -6.87, "asymmetry": 0.91, "Vzz_axis": "at 18° to its shortest bond (to Si)"}}, "mean_isomer_shift_mm_per_s": 1.3}, "ground_state": {"method": "r²SCAN", "program": "dft", "energy_above_hull_meV_per_atom": 68, "magnetic_order": "none"}, "notes_on_the_results": {"notes": ["The parameters are for atoms at rest. Velocities are for the γ ray of 73 keV. The splitting has the sign of eQVzz, for the ground level's tabulated quadrupole moment Q of +751 mb (Stone, IAEA, INDC(NDS)-0833, 2021). A site's number counts its element's sites in the structure's order.", "By Löwdin's projections in the DFT code, Ir4's d orbitals hold 7.96 electrons, and dxy + dx²−y² − (dxz + dyz)/2 − dz² is −0.01, with z along the axis of Vzz; Ir7's d orbitals hold 7.97 electrons, and dxy + dx²−y² − (dxz + dyz)/2 − dz² is 0.00, with z along the axis of Vzz; Ir8's d orbitals hold 7.98 electrons, and dxy + dx²−y² − (dxz + dyz)/2 − dz² is +0.01, with z along the axis of Vzz. These counts move charge from anions to cations, so they compare only between sites with like neighbours, and to about 0.03 electron. A positive imbalance makes Vzz more positive, but uneven p orbitals, which aren't counted, often outweigh it.", "The isomer shift is against Ir metal, from the density at the nucleus by a straight line that is fitted to the measured shifts of 7 sites. So few sites make the known error itself unsure, and five of them are complex ions, which we calculated in salts of our own choice."]}, "run_times": {"this_property": ["r²SCAN single point with electric field gradients (24 atoms, 84 k-points): 2.2 min on 4 vCPUs (Intel Xeon).", "r²SCAN single point (24 atoms, 84 k-points): 44 s on 16 vCPUs (Intel Xeon).", "Together these used 21 vCPU-minutes."]}}